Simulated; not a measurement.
{"formula": "Zr5C4N", "space_group": "R-3m", "property": "relaxed structure and formation energy", "method": {"name": "r²SCAN", "program": "dft", "known_error": "On alloys and other crystals with few anions or none in our tests, it missed measured formation enthalpies by 0.05 eV per atom and volumes by 1.5% on average. Its competing phases and elements may have used any of our builds. Put on one zero, their energies agreed within 0.13 meV per atom in nine of ten, but about one magnetic run in fifty ended in another state."}, "notes": ["A learned potential took the relaxation's first steps, and DFT finished it. No distortion of lower symmetry was looked for, except any that an order of spins or orbitals brings, so the crystal may be unstable against one.", "The hull is built from a list of measured and predicted phases of these elements, in the same method. Most of those were relaxed by a learned potential and then loosely by DFT, which in a few left the potential's cell as it was.", "In our tests the cohesive energies of 22 transition metals missed by 0.4 eV per atom on average, and a compound carries its elements' errors in proportion.", "The states at the Fermi level are averaged over about 0.1 eV.", "A label such as Zr1 counts that element's sites, in the structure's order.", "The formation energy is relative to ω-Zr (lower in r²SCAN than its usual form), graphite and N₂ molecules."], "structure": {"cell": {"a": 3.319, "c": 40.554}, "sites": [["Zr", "3a", 0, 0, 0], ["Zr", "6c", 0, 0, 0.2007], ["Zr", "6c", 0, 0, 0.3996], ["C", "6c", 0, 0, 0.1017], ["C", "6c", 0, 0, 0.2995], ["N", "3b", 0, 0, 0.5]], "relaxed_in": "r²SCAN", "before_relaxation": {"source": "a calculated one, made by putting other elements into a structure from the Materials Project or the Crystallography Open Database and relaxing it with the learned potential PET-OMat", "space_group": "R-3m", "cell": {"a": 3.316, "c": 40.63}, "sites": [["Zr", "3a", 0, 0, 0], ["Zr", "6c", 0, 0, 0.2004], ["Zr", "6c", 0, 0, 0.3999], ["C", "6c", 0, 0, 0.1014], ["C", "6c", 0, 0, 0.2997], ["N", "3b", 0, 0, 0.5]]}}, "values": {"formation_energy_eV_per_atom": -1.222, "energy_above_hull_meV_per_atom": 10, "cohesive_energy_eV_per_atom": 7.59, "band_gap_eV": 0.0, "states_at_fermi_level_per_eV_per_atom": 0.16, "unenhanced_sommerfeld_coefficient_mJ_per_K2_per_mol_of_atoms": 0.38, "density_g_per_cm3": 6.67, "volume_Å3_per_atom": 12.9, "magnetic_order": "none", "dimensions_of_bonding": 3, "is_polar": false, "nearest_neighbours_Å": {"Zr–C": 2.29, "Zr–N": 2.36}, "neighbours": {"Zr1": "6 C at 2.36 Å and 12 Zr (6 at 3.30 and 6 at 3.32 Å) [ZrC₆ octahedron]", "Zr2": "3 C at 2.29 Å, 3 N at 2.36 Å and 12 Zr (3 at 3.31, 6 at 3.32 and 3 at 3.36 Å) [ZrC₃N₃ octahedron]", "Zr3": "6 C (3 at 2.32 and 3 at 2.39 Å) and 12 Zr (3 at 3.30, 3 at 3.31 and 6 at 3.32 Å) [ZrC₆ octahedron]", "C1": "6 Zr (3 at 2.29 and 3 at 2.39 Å)", "C2": "6 Zr (3 at 2.32 and 3 at 2.36 Å)", "N": "6 Zr at 2.36 Å"}, "lowest_mixture_of_other_formulas": [{"formula": "Zr6C5N", "space_group": "C2/m", "share_of_atoms": 0.6, "formation_energy_eV_per_atom": -1.196, "structure_is_from": "Alexandria"}, {"formula": "Zr4C3N", "space_group": "Pm-3m", "share_of_atoms": 0.4, "formation_energy_eV_per_atom": -1.285, "structure_is_from": "our own calculations"}], "energy_above_that_mixture_meV_per_atom": 10}, "notes_on_the_results": {"notes": ["Through their 6 C, Zr1 and Zr3 each share edges with 12 Zr, and corners with 6 Zr (Zr–C–Zr 176 to 179°). Through its 3 C and 3 N, Zr2 shares edges with 12 Zr, and corners with 6 Zr (Zr–C/N–Zr 176 to 180°).", "Another structure of this formula, one from Alexandria in space group Immm, lies 10 meV per atom below the crystal. That structure has a formation energy of −1.232 eV per atom and 12.9 Å³ per atom, and is listed with 10 atoms in its primitive cell. On its own mesh of k-points, that structure's gap is zero in r²SCAN.", "No lower state came from starting with parallel spins."]}, "run_times": {"relaxation_and_ground_state": ["r²SCAN single point, 5 runs (10 atoms): from 7 s (242 k-points, light settings) to 13 s (675 k-points) on 4 vCPUs (AMD EPYC), summing to 48 s.", "r²SCAN relaxation, 2 runs (10 atoms): 7 s (361 k-points, 6 steps) and 8 s (675 k-points, 4 steps) on 16 vCPUs (AMD EPYC).", "r²SCAN single point with band energies (10 atoms, 361 k-points, bands at 165 k-points): 6 s on 16 vCPUs (AMD EPYC).", "Together these used 8.8 vCPU-minutes."]}}